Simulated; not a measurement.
{"subject": "A step of wet etching: the Si–H bond of Si(SiH₃)₃–H, attacked in water by water, helped by NH₃, with 3 further water molecules", "context": "The cluster is a free molecule that stands for one site of silicon, with no lattice to hold it. The etchant is met in ammonia and the SC-1 clean. Clusters and etchants are crossed systematically, so this needn't be a workable etch, and one step's rate isn't a film's etch rate.", "cluster_smiles": "[SiH3][Si:1]([SiH3])([SiH3])[H:2]", "etchant_smiles": "[OH2:3].N", "numbered_atoms": "1 is the centre, 2 leaves it, and 3 or an atom like it attacks. Protons on N, O, S and halogens are free to move, so the names are of the starting forms.", "total_charge": 0, "method": {"search": "A learned potential (OrbMol-v2), with a correction for the solvent that we fitted to DFT, searched at random for the complexes, intermediates and saddles, with protons passing directly or by way of the other molecules. It kept only paths on which the named etchant breaks the named bond, though a water may bind the centre too, and which leave the cluster's other bonds whole. So an attack by another of the molecules, on another bond or on a capping group may be faster. Most of that search ran on a quicker network that we taught to copy the potential, which then refined the lowest. All structures are closed shells, so no path by way of radicals, or of the solid's own electrons and holes, was searched.", "structures_and_vibrations": "B3LYP-D4 in PySCF, in a C-PCM continuum of water with SMD's radii (but at least 2 Å for metals), then converged the lowest candidates, followed each saddle downhill to both its ends by relaxations in short steps, and gave the vibrations, by differences of its forces. Its basis is def2-SVP on H to F, and def2-TZVP on heavier atoms without the main groups' f functions, with diffuse functions on N, chalcogens and halogens. Every structure, vibration and energy here is from DFT or beyond. ", "energies": "Final energies are single points by PySCF, in the def2-TZVPD basis with density fitting, in SMD's continuum of water at 25 °C, with SMD18's radii for Br and I and at least 2 Å for each metal. Elements past Kr have def2's scalar-relativistic core potentials, and there is no other relativity, no spin–orbit coupling and no counterpoise correction. The second continuum is C-PCM, with 1.2 times the van der Waals radii (1.32 Å for H, and at least 2.4 Å for metals) and no surface tensions. The values in a vacuum are on the same structures. There most ions with two or more negative charges don't bind their last electrons, which only the basis holds in. CCSD(T) is a composite estimate of its basis limit in a vacuum, with ωB97M-V's solvation energy added: Hartree–Fock in quadruple zeta, MP2's correlation extrapolated from triple and quadruple zeta (both by PySCF), and Psi4's DLPNO-CCSD(T) less its local MP2 in triple zeta, with its normal cut-offs, but for a tight one on pairs and looser ones on triples. The bases are jun-cc-pV(n+d)Z for H, B to F and Al to Cl, cc-pwCVnZ for the d block, and aug-cc-pwCVnZ less its highest diffuse shell for the heavier p block, with core potentials from Cu on. The d block's outer cores and the heavier p block's d shells are correlated, and other cores are frozen. On 14 small reactions of ours, the local approximation was 0.014 eV (0.6% of their mean size) from canonical CCSD(T) on average, and at most 0.04 eV (3%), and bound every complex a little too weakly.", "charges_and_bond_orders": "Charges, Wiberg's bond orders (both in intrinsic atomic orbitals) and frontier levels are ωB97M-V's in SMD. Atoms are numbered by their lines in that point's own structure, and angles are in degrees.", "free_energies": "A free energy adds to each method's energy the zero-point and thermal terms of a rigid rotor and harmonic oscillator, with Grimme's free-rotor entropy for soft modes, at 1 mol/L. Each state is the lowest arrangement that was found for it, with no symmetry number or entropy of conformers, so values are for one bond. Changes of conformer and of hydrogen bonds, the moves of protons away from an intermediate's centre or within the reactants' and products' complexes, and a metal's uptake of water are all taken to be fast.", "barriers_and_rates": "The barrier is the largest rise in free energy along the path, from the separate reactants, their complex, or any intermediate that is reached before that rise's top. B3LYP-D4, with estimated thermal terms, judges which minima off the path are so reached. But where such a minimum seemed deep enough to raise the barrier, and its way in lay within about 30 kJ/mol of that top, ωB97M-V at 25 °C settles it for all methods. Every method's barrier is along the path that is lowest by ωB97M-V, which needn't be its own lowest. Rates are Eyring's, with no tunnelling or recrossing. The continuum is that of pure water at 25 °C at every temperature, which is a rough stand-in for a hot or concentrated bath, and its own entropy is counted in the energy. Bringing molecules together costs a gas's entropy here, so a barrier from the separate reactants probably grows too fast with temperature, by roughly 15 kJ/mol in 100 K, and these rates give no reliable activation energy."}, "known_errors": "These calculations missed their check against measurements, in every method. On 31 measured rates of molecules in water, ωB97M-V's barriers are 13 kJ/mol (17%) off on average, which is over a hundredfold in rate. It orders 49 of 53 clearly different pairs of molecules' rates rightly, but its differences are about as far off as the measured ones are large. Against 19 etch rates of Si, Ge and their compounds, each taken as one site's barrier, it's 27 kJ/mol (30%) off, and orders only 16 of 21 clear pairs rightly, so it doesn't predict selectivities. Its 22 activation energies are 30 kJ/mol (51%) too low on average. No molecule tested an oxidation, fluoride's attack on Si, or any bond of Si or Ge but Si–O, and nothing tested HfO₂, ZrO₂, a low-k film or any III–V compound but AlN. For Si–Si and Si–H bonds, ωB97M-V's barriers are 4 kJ/mol (5%) off on average against five etch rates of silicon, in baths with no oxidant. Water's own path also runs in such a bath, so a barrier above water's doesn't mean that this etchant slows the step. In our own tests, three new searches in place of the one, with an earlier and less thorough way of following them up, moved 102 barriers by 4 kJ/mol (6%) on average, 13 of them by over 10, and by at most 26. Converging and vibrating the structures again in a triple-zeta basis on every atom moved 21 smaller cases' barriers by 1.2 kJ/mol (1.4%) on average, and by at most 4. The forces leave out the grid's response. Adding it, on a finer grid, moved 34 structures' free energies by 0.3 kJ/mol on average (0.4% of a typical barrier), and by at most 3.", "separate_reactants": {"about": "The zero of every level is the cluster alone at 1 mol/L, and the etchant together with its waters at 1 mol/L, each in the continuum.", "cluster": {"centre": "Si2", "centre's_charge": -0.0, "centre's_neighbours": [{"atoms": "Si2–H8", "group": "H, which leaves", "length_ang": 1.491, "bond_order": 0.96, "charge": -0.09}, {"atoms": "Si2–Si1", "group": "SiH₃", "length_ang": 2.346, "bond_order": 1.0, "charge": 0.41, "angle_from_the_leaving_atom": 109}, {"atoms": "Si2–Si3", "group": "SiH₃", "length_ang": 2.346, "bond_order": 1.0, "charge": 0.41, "angle_from_the_leaving_atom": 109}, {"atoms": "Si2–Si4", "group": "SiH₃", "length_ang": 2.346, "bond_order": 1.0, "charge": 0.41, "angle_from_the_leaving_atom": 109}], "highest_filled_eV": -9.767, "lowest_empty_eV": 1.078}, "etchant_with_its_waters": {"molecules": "NH₃ + 4 H₂O", "highest_filled_eV": -10.638, "imaginary_modes_counted_as_real_per_cm": ["34i"]}}, "mechanism": "associative: the centre takes a new group, and the bond breaks afterwards", "lowest_path_found": [{"point": "the reactants' complex", "molecules": "Si₄H₁₀ + NH₃ + 4 H₂O", "free_energy_at_25_C_kJ_per_mol": {"ωB97M-V": 28.8, "PBE0-D3(BJ)": 27.4, "r²SCAN-D4": 29.1, "LC-ωPBE-D3(BJ)": 28.0, "ωB97M-V in C-PCM": 35.8}, "energy_without_thermal_terms_by_ωB97M-V_kJ_per_mol": -24.2, "centre": "Si2", "centre's_charge": -0.01, "centre's_neighbours": [{"atoms": "Si2–H5", "group": "H, which leaves", "length_ang": 1.485, "bond_order": 0.96, "charge": -0.09}, {"atoms": "Si2–Si1", "group": "SiH₃", "length_ang": 2.346, "bond_order": 1.0, "charge": 0.41, "angle_from_the_leaving_atom": 110}, {"atoms": "Si2–Si3", "group": "SiH₃", "length_ang": 2.345, "bond_order": 1.0, "charge": 0.41, "angle_from_the_leaving_atom": 109}, {"atoms": "Si2–Si4", "group": "SiH₃", "length_ang": 2.346, "bond_order": 1.0, "charge": 0.41, "angle_from_the_leaving_atom": 109}], "imaginary_modes_counted_as_real_per_cm": ["18i"]}, {"point": "saddle 1", "what": "Between the two ends of its descents, Si2–O6 forms and H20 moves from O6 to N7.", "unstable_mode_per_cm": "99i", "that_mode_mostly_changes": ["Si2–O6"], "free_energy_at_25_C_kJ_per_mol": {"ωB97M-V": 82.1, "PBE0-D3(BJ)": 77.8, "r²SCAN-D4": 75.9, "LC-ωPBE-D3(BJ)": 83.3, "ωB97M-V in C-PCM": 83.4}, "energy_without_thermal_terms_by_ωB97M-V_kJ_per_mol": 19.8, "centre": "Si2", "centre's_charge": 0.23, "centre's_neighbours": [{"atoms": "Si2–H5", "group": "H, which leaves", "length_ang": 1.488, "bond_order": 0.91, "charge": -0.14}, {"atoms": "Si2–Si1", "group": "SiH₃", "length_ang": 2.344, "bond_order": 0.97, "charge": 0.38, "angle_from_the_leaving_atom": 119}, {"atoms": "Si2–Si3", "group": "SiH₃", "length_ang": 2.343, "bond_order": 0.97, "charge": 0.38, "angle_from_the_leaving_atom": 119}, {"atoms": "Si2–Si4", "group": "SiH₃", "length_ang": 2.43, "bond_order": 0.85, "charge": 0.23, "angle_from_the_leaving_atom": 95}, {"atoms": "Si2–O6", "group": "OH", "length_ang": 2.139, "bond_order": 0.23, "charge": -0.89, "hydrogen_bonds_accepted": 2, "angle_from_the_leaving_atom": 81}], "other_changing_bonds": [{"atoms": "O6–H20", "length_ang": 1.582, "bond_order": 0.17}, {"atoms": "N7–H20", "length_ang": 1.082, "bond_order": 0.7}]}, {"point": "intermediate 1", "what": "an adduct", "molecules": "Si₄H₁₁O⁻ + NH₄⁺ + 3 H₂O", "free_energy_at_25_C_kJ_per_mol": {"ωB97M-V": 70.4, "PBE0-D3(BJ)": 67.1, "r²SCAN-D4": 65.6, "LC-ωPBE-D3(BJ)": 75.3, "ωB97M-V in C-PCM": 72.0}, "energy_without_thermal_terms_by_ωB97M-V_kJ_per_mol": 8.9, "centre": "Si2", "centre's_charge": 0.38, "centre's_neighbours": [{"atoms": "Si2–H5", "group": "H, which leaves", "length_ang": 1.494, "bond_order": 0.88, "charge": -0.16}, {"atoms": "Si2–Si1", "group": "SiH₃", "length_ang": 2.342, "bond_order": 0.96, "charge": 0.34, "angle_from_the_leaving_atom": 122}, {"atoms": "Si2–Si3", "group": "SiH₃", "length_ang": 2.341, "bond_order": 0.96, "charge": 0.33, "angle_from_the_leaving_atom": 121}, {"atoms": "Si2–Si4", "group": "SiH₃", "length_ang": 2.555, "bond_order": 0.7, "charge": 0.12, "angle_from_the_leaving_atom": 84}, {"atoms": "Si2–O6", "group": "OH", "length_ang": 1.872, "bond_order": 0.38, "charge": -0.88, "hydrogen_bonds_accepted": 2, "angle_from_the_leaving_atom": 87}]}, {"point": "saddle 2", "what": "Between the two ends of its descents, Si2–H5 breaks, H24 moves from N7 to O9 and H27 moves from O9 to H5.", "unstable_mode_per_cm": "663i", "that_mode_mostly_changes": ["O9–H27", "H5–H27"], "free_energy_at_25_C_kJ_per_mol": {"ωB97M-V": 108.9, "PBE0-D3(BJ)": 95.5, "r²SCAN-D4": 88.4, "LC-ωPBE-D3(BJ)": 105.1, "ωB97M-V in C-PCM": 114.7}, "energy_without_thermal_terms_by_ωB97M-V_kJ_per_mol": 57.2, "centre": "Si2", "centre's_charge": 0.47, "centre's_neighbours": [{"atoms": "Si2–H5", "group": "H₂, which leaves", "length_ang": 2.106, "bond_order": 0.16, "charge": -0.29}, {"atoms": "Si2–Si1", "group": "SiH₃", "length_ang": 2.345, "bond_order": 0.95, "charge": 0.36, "angle_from_the_leaving_atom": 74}, {"atoms": "Si2–Si3", "group": "SiH₃", "length_ang": 2.344, "bond_order": 0.95, "charge": 0.36, "angle_from_the_leaving_atom": 73}, {"atoms": "Si2–Si4", "group": "SiH₃", "length_ang": 2.337, "bond_order": 0.97, "charge": 0.39, "angle_from_the_leaving_atom": 72}, {"atoms": "Si2–O8", "group": "OH", "length_ang": 1.716, "bond_order": 0.63, "charge": -0.93, "hydrogen_bonds_accepted": 0, "angle_from_the_leaving_atom": 175}], "other_changing_bonds": [{"atoms": "H5–H27", "length_ang": 0.99, "bond_order": 0.48}, {"atoms": "O9–H27", "length_ang": 1.272, "bond_order": 0.39}]}, {"point": "the products' complex", "molecules": "Si₄H₉O⁻ + NH₄⁺ + H₂ + 3 H₂O", "free_energy_at_25_C_kJ_per_mol": {"ωB97M-V": -16.1, "PBE0-D3(BJ)": -17.5, "r²SCAN-D4": -29.7, "LC-ωPBE-D3(BJ)": -18.2, "ωB97M-V in C-PCM": -14.5}, "energy_without_thermal_terms_by_ωB97M-V_kJ_per_mol": -47.8, "centre": "Si2", "centre's_charge": 0.56, "centre's_neighbours": [{"atoms": "Si2–H5", "group": "H₂, which leaves", "length_ang": 4.344, "bond_order": 0, "charge": 0.01}, {"atoms": "Si2–Si1", "group": "SiH₃", "length_ang": 2.362, "bond_order": 0.93, "charge": 0.32}, {"atoms": "Si2–Si3", "group": "SiH₃", "length_ang": 2.362, "bond_order": 0.93, "charge": 0.32}, {"atoms": "Si2–Si4", "group": "SiH₃", "length_ang": 2.361, "bond_order": 0.93, "charge": 0.32}, {"atoms": "Si2–O10", "group": "O", "length_ang": 1.624, "bond_order": 0.88, "charge": -1.01, "hydrogen_bonds_accepted": 3}], "imaginary_modes_counted_as_real_per_cm": ["30i"]}], "barrier": {"at_25_C_kJ_per_mol": {"ωB97M-V": 108.9, "PBE0-D3(BJ)": 95.5, "r²SCAN-D4": 88.4, "LC-ωPBE-D3(BJ)": 105.1, "ωB97M-V in C-PCM": 114.7}, "range_over_the_methods_kJ_per_mol": 26.3, "that_range_as_percent_of_ωB97M-V's_barrier": 24, "by_ωB97M-V_it_runs": "from the separate reactants to saddle 2", "its_parts_by_ωB97M-V_kJ_per_mol": {"energy_in_a_vacuum": 74.4, "the_continuum": -17.2, "zero_point_energy": -5.3, "thermal_enthalpy": -2.1, "minus_T_times_entropy": 59.1}, "the_same_rise_by_the_structures'_B3LYP-D4_kJ_per_mol": 114.7}, "rates": [{"celsius": 25, "barrier_by_ωB97M-V_kJ_per_mol": 108.9, "log10_of_the_rate_per_second_with_1_mol_per_L_of_etchant": {"ωB97M-V": -6.3, "PBE0-D3(BJ)": -3.9, "r²SCAN-D4": -2.7, "LC-ωPBE-D3(BJ)": -5.6, "ωB97M-V in C-PCM": -7.3}, "log10_of_the_dilute_rate_constant_from_the_separate_reactants_by_ωB97M-V_L_per_mol_s": -6.3}, {"celsius": 80, "barrier_by_ωB97M-V_kJ_per_mol": 119.6, "log10_of_the_rate_per_second_with_1_mol_per_L_of_etchant": {"ωB97M-V": -4.8, "PBE0-D3(BJ)": -2.9, "r²SCAN-D4": -1.8, "LC-ωPBE-D3(BJ)": -4.3, "ωB97M-V in C-PCM": -5.7}}], "net_reaction": {"about": "That bond's reaction with the neutral reagent, between separate molecules in the continuum with no explicit water, each at 1 mol/L but for water, which is pure. Against eight measured equilibria, ωB97M-V's net reactions are 28 kJ/mol (109%) too favourable for the four in which HF replaces a borate's OH, and 6 (47%) off on average for the rest.", "smiles": "O + [SiH3][SiH]([SiH3])[SiH3] >> O[Si]([SiH3])([SiH3])[SiH3] + [H][H]", "free_energy_at_25_C_kJ_per_mol": {"ωB97M-V": -34.3, "PBE0-D3(BJ)": -27.4, "r²SCAN-D4": -38.5, "LC-ωPBE-D3(BJ)": -30.3, "CCSD(T)": -31.4, "ωB97M-V in C-PCM": -41.6}, "energy_without_thermal_terms_by_ωB97M-V_kJ_per_mol": -20.8}, "other_saddles_or_held_points": {"about": "These are the structures' own B3LYP-D4 energies, with no thermal terms, above the reactants' complex. None is on the paths above.", "list": [{"between": ["the products' complex", "an intermediate with the bond broken and a new group on the centre"], "is_a_saddle": true, "energy_kJ_per_mol": 67.3, "changing_bonds_ang": ["H–H 1.18", "O–H 1.10"]}, {"between": ["intermediate 1", "an intermediate with the bond broken and a new group on the centre"], "is_a_saddle": true, "energy_kJ_per_mol": 87.9, "changing_bonds_ang": ["Si–H 2.16"]}]}, "starts_in_the_search": 9135, "series": ["Si–H, with H or SiH₃ on the centre, in which what changes is the number of SiH₃ groups on the centre", "Si–H, with OH or SiH₃ on the centre, in which what changes is the number of SiH₃ groups on the centre", "Si–H, with F or SiH₃ on the centre, in which what changes is the number of SiH₃ groups on the centre", "Si–H, with SiH₃ or GeH₃ on the centre, in which what changes is the number of GeH₃ groups on the centre", "M–H with three M′H₃ groups, in which what changes is the elements M and M′", "Si–H, with SiH₃ or OSiH₃ on the centre, in which what changes is the number of OSiH₃ groups on the centre", "Si(SiH₃)₃–H with each etchant"], "structures_ang": {"the separate cluster": ["Si -0.854 -2.035 -0.219", "Si -0.554 0.232 0.304", "Si -0.176 1.452 -1.663", "Si 1.281 0.477 1.745", "H 0.366 -2.557 -0.890", "H -1.093 -2.835 1.012", "H -2.010 -2.222 -1.136", "H -1.780 0.748 0.977", "H 1.048 0.942 -2.337", "H 0.017 2.896 -1.365", "H -1.322 1.314 -2.602", "H 1.491 1.907 2.096", "H 1.077 -0.292 3.001", "H 2.510 -0.028 1.078"], "the reactants' complex": ["Si 2.542 -1.978 0.129", "Si 1.259 -0.203 -0.709", "Si 0.049 -0.940 -2.578", "Si 2.655 1.576 -1.333", "H 0.313 0.269 0.335", "O -2.198 -1.847 0.709", "N -1.654 2.503 -1.121", "O -0.291 -1.706 2.697", "O -0.729 0.990 2.966", "O -2.559 0.936 0.973", "H 3.595 -2.335 -0.860", "H 3.207 -1.602 1.404", "H 1.702 -3.181 0.368", "H -0.892 -2.029 -2.197", "H -0.738 0.166 -3.184", "H 0.984 -1.471 -3.605", "H 3.472 2.045 -0.182", "H 1.850 2.722 -1.835", "H 3.577 1.140 -2.415", "H -1.483 -1.891 1.390", "H -1.804 -2.209 -0.099", "H -1.657 2.036 -2.031", "H -0.700 2.838 -0.970", "H -2.243 3.333 -1.217", "H -0.559 -2.168 3.505", "H -0.412 -0.744 2.895", "H -1.180 1.254 3.782", "H -1.424 1.045 2.254", "H -2.461 -0.012 0.736", "H -2.220 1.463 0.190"], "saddle 1": ["Si 1.008 1.138 -2.541", "Si 0.538 -0.582 -1.020", "Si -0.973 -2.252 -1.667", "Si 2.568 -1.868 -1.384", "H 0.789 -0.346 0.427", "O -1.205 0.563 -0.547", "N -0.473 2.690 0.874", "O -2.493 -0.446 1.501", "O -0.428 -0.918 3.189", "O 0.797 1.523 3.128", "H -0.162 1.446 -3.412", "H 1.344 2.395 -1.810", "H 2.158 0.844 -3.443", "H -0.328 -3.369 -2.416", "H -2.065 -1.721 -2.532", "H -1.624 -2.859 -0.470", "H 2.667 -3.130 -0.576", "H 3.841 -1.133 -1.070", "H 2.746 -2.323 -2.802", "H -0.803 1.865 0.256", "H -1.788 0.754 -1.297", "H 0.182 3.278 0.350", "H -1.276 3.263 1.153", "H 0.000 2.318 1.729", "H -2.040 -0.082 0.672", "H -2.928 -1.263 1.217", "H 0.150 -1.565 2.757", "H -1.191 -0.799 2.562", "H 0.371 0.629 3.193", "H 0.618 1.951 3.980"], "intermediate 1": ["Si 1.079 0.834 -2.980", "Si 0.370 -0.275 -1.043", "Si -0.853 -2.246 -1.363", "Si 2.485 -1.698 -1.216", "H 0.898 0.084 0.308", "O -1.084 0.839 -0.658", "N -0.473 2.781 1.169", "O -2.599 -0.143 1.337", "O -0.583 -1.169 2.844", "O 0.672 1.235 3.228", "H 0.145 1.866 -3.528", "H 2.375 1.535 -2.742", "H 1.319 -0.151 -4.073", "H -0.397 -2.939 -2.602", "H -2.335 -2.090 -1.480", "H -0.625 -3.196 -0.235", "H 2.586 -2.712 -0.103", "H 3.743 -0.889 -1.018", "H 2.813 -2.518 -2.437", "H -1.309 3.280 1.490", "H -1.656 1.050 -1.413", "H -0.734 2.098 0.403", "H 0.202 3.464 0.811", "H -0.049 2.253 1.971", "H -2.095 0.216 0.555", "H -3.225 -0.783 0.967", "H -0.041 -1.725 2.263", "H -1.342 -0.872 2.278", "H 0.245 0.345 3.136", "H 0.468 1.523 4.131"], "saddle 2": ["Si 0.028 0.881 -1.741", "Si 2.095 -0.125 -1.275", "Si 1.795 -2.275 -0.391", "Si 3.461 1.212 0.069", "H 1.145 0.102 0.591", "O -4.022 0.598 -0.001", "N -2.378 -1.547 0.910", "O 2.981 -0.249 -2.739", "O -0.611 0.158 2.013", "O -2.226 2.171 1.341", "H -0.119 2.193 -1.050", "H -1.107 0.018 -1.318", "H -0.156 1.144 -3.201", "H 2.479 -2.432 0.923", "H 0.353 -2.588 -0.190", "H 2.339 -3.344 -1.284", "H 4.719 1.633 -0.620", "H 3.870 0.491 1.305", "H 2.758 2.459 0.477", "H -3.400 1.244 0.423", "H -3.938 0.758 -0.954", "H -2.851 -2.190 1.552", "H -1.920 -2.089 0.170", "H -1.648 -0.964 1.429", "H 2.574 -0.768 -3.449", "H -3.069 -0.887 0.491", "H 0.389 0.127 1.230", "H -0.245 0.065 2.906", "H -1.579 1.465 1.639", "H -1.716 2.739 0.744"], "the products' complex": ["Si -0.644 -3.418 -0.316", "Si 0.252 -1.256 -0.633", "Si -0.093 -0.735 -2.910", "Si 2.586 -1.469 -0.347", "H 1.543 2.880 -0.945", "O -2.299 -0.943 2.063", "N -1.548 2.150 -0.237", "O 1.144 1.170 2.046", "O -0.117 3.576 1.791", "O -0.399 -0.160 0.374", "H -0.448 -3.897 1.082", "H 0.016 -4.400 -1.222", "H -2.107 -3.465 -0.598", "H -1.544 -0.628 -3.235", "H 0.538 0.561 -3.291", "H 0.487 -1.792 -3.787", "H 3.304 -0.192 -0.620", "H 2.937 -1.884 1.041", "H 3.137 -2.499 -1.273", "H -1.570 -0.663 1.439", "H -1.865 -1.526 2.702", "H -2.566 2.110 -0.134", "H -1.147 2.808 0.465", "H -1.321 2.475 -1.181", "H 1.088 0.731 2.907", "H 1.437 2.153 -1.143", "H -0.623 3.778 2.593", "H 0.366 2.734 1.994", "H 0.569 0.620 1.430", "H -1.113 1.180 -0.059"]}, "run_times": ["search by a learned potential (OrbMol-v2) plus a model of solvation (30 atoms): 689 s on 32 vCPUs (AMD EPYC).", "convergence of saddles, with the descents to their ends, by B3LYP-D4 in C-PCM water, in PySCF, 4 runs (30 atoms): 689 to 1,129 s each on 8 vCPUs (AMD EPYC, Intel Xeon).", "relaxation of the lowest candidates by B3LYP-D4 in C-PCM water, in PySCF, 3 runs (30 atoms): 406 to 596 s each on 8 vCPUs (AMD EPYC, Intel Xeon).", "vibrations by B3LYP-D4 in C-PCM water, in PySCF, 5 runs (30 atoms): 552 to 804 s each on 32 vCPUs (AMD EPYC, Intel Xeon).", "search by a learned potential (OrbMol-v2) plus a model of solvation, 3 runs (14 to 16 atoms): 21 to 433 s each on 16 vCPUs (AMD EPYC).", "relaxation of the lowest candidates by B3LYP-D4 in C-PCM water, in PySCF, 5 runs (2 to 16 atoms): 12 to 155 s each on 4 vCPUs (AMD EPYC).", "vibrations by B3LYP-D4 in C-PCM water, in PySCF, 2 runs (14 to 15 atoms): 98 to 125 s each on 16 vCPUs (AMD EPYC).", "vibrations by B3LYP-D4 in C-PCM water, in PySCF, 3 runs (2 to 16 atoms): 4 to 267 s each on 4 vCPUs (AMD EPYC).", "search by a learned potential (OrbMol-v2) plus a model of solvation, 2 runs (2 to 3 atoms): 10 to 13 s each on 4 vCPUs (AMD EPYC).", "def2-TZVPD single points in PySCF, in four functionals in SMD water, and in ωB97M-V also in C-PCM and a vacuum, 10 runs (2 to 30 atoms): 5 to 1,177 s each on 4 vCPUs (AMD EPYC, Intel Xeon)."]}